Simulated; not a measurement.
{"formula": "CaZn2", "space_group": "Imma", "property": "relaxed structure and formation energy", "method": {"name": "r²SCAN", "program": "our DFT code", "known_error": "On alloys and other crystals with few anions or none in our tests, it missed measured formation enthalpies by 0.05 eV per atom and volumes by 1.5% on average."}, "notes": ["A learned potential took the relaxation's first steps, and DFT finished it. No distortion of lower symmetry was looked for, except any that an order of spins or orbitals brings, so the crystal may be unstable against one.", "The hull is built from a list of measured and predicted phases of these elements, in the same method. Most of those were relaxed by a learned potential and then loosely by DFT, which in a few left the potential's cell as it was.", "The states at the Fermi level are averaged over about 0.1 eV.", "The formation energy is relative to fcc Ca and hcp Zn."], "values": {"formation_energy_eV_per_atom": -0.318, "energy_above_hull_meV_per_atom": 0, "cohesive_energy_eV_per_atom": 1.99, "band_gap_eV": 0.0, "states_at_fermi_level_per_eV_per_atom": 0.46, "unenhanced_sommerfeld_coefficient_mJ_per_K2_per_mol_of_atoms": 1.09, "density_g_per_cm3": 4.59, "volume_Å3_per_atom": 20.6, "magnetic_order": "none", "dimensions_of_bonding": 3, "is_polar": false, "nearest_neighbours_Å": {"Zn–Zn": 2.61, "Ca–Zn": 3.09}, "neighbours": {"Ca": "12 Zn at 3.09 to 3.34 Å and 4 Ca (2 at 3.72 and 2 at 3.75 Å)", "Zn": "4 Zn (3 at 2.61 and 1 at 2.73 Å) and 6 Ca at 3.09 to 3.34 Å"}, "lowest_mixture_of_other_formulas": [{"formula": "Ca2Zn3", "space_group": "Immm", "share_of_atoms": 0.625, "formation_energy_eV_per_atom": -0.287, "structure_is_from": "Alexandria"}, {"formula": "Ca2Zn7", "space_group": "R-3m", "share_of_atoms": 0.375, "formation_energy_eV_per_atom": -0.275, "structure_is_from": "Alexandria"}], "energy_above_that_mixture_meV_per_atom": -35}, "measured": ["The measured melting point is 977 K, by differential thermal analysis (Messing et al., TID-17136, 1962).", "The measured heat of fusion is 12.91 kJ per mole of atoms (quoted by Chiotti and Hecht, “Thermodynamic Properties of the Calcium-Zinc System”).", "Measured: formation enthalpy -22.5 kcal/mol (298 K)."], "structure": {"cell": {"a": 4.537, "b": 7.332, "c": 7.434}, "sites": [["Ca", "4e", 0, 0.25, 0.0521], ["Zn", "8h", 0, 0.0641, 0.6636]], "relaxed_in": "r²SCAN", "before_relaxation": {"source": "a calculated one from the Materials Project", "space_group": "Imma", "cell": {"a": 4.549, "b": 7.343, "c": 7.431}, "sites": [["Ca", "4e", 0, 0.25, 0.0527], ["Zn", "8h", 0, 0.0642, 0.6635]]}}, "notes_on_the_results": {"notes": ["Only estimates put some other structures of this formula higher, so one may still be lower. They rest on stored DFT results in ABINIT's r²SCAN, shifted by a fit to the scale of our DFT code's r²SCAN. Only the shift depends on structures that a learned potential relaxed. The nearest are in space groups P6_3/mmc and P6/mmm, and are estimated to lie about 20 and 30 meV per atom higher.", "The relaxed crystal is itself among the listed phases, one from the Materials Project, and the Materials Project or the COD lists a sample in its space group.", "No lower state came from starting with parallel or opposed spins."]}, "run_times": {"relaxation_and_ground_state": ["Our DFT code, r²SCAN single point, 9 runs: from 8 s (6 atoms, 256 k-points, light settings) to 38 s (6 atoms, 256 k-points, spin-polarised, light settings) on 4 vCPUs, summing to 3.5 min.", "Our DFT code, r²SCAN single point, 2 runs (12 atoms, 128 k-points, spin-polarised, light settings): 10 to 12 s each on 16 vCPUs (AMD EPYC).", "Our DFT code, r²SCAN relaxation (6 atoms, 320 k-points, 4 steps): 21 s on 4 vCPUs (AMD EPYC).", "Our DFT code, r²SCAN single point with band energies (6 atoms, 360 k-points, bands at 317 k-points): 9 s on 16 vCPUs (AMD EPYC).", "Together these used 24 vCPU-minutes."]}}